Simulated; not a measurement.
{"defect": "a dangling bond on N, backed by three Ga", "passivant": "H", "place": "1.0 Å into the GaN from interface 2, the N face, (000-1), of GaN under SiO₂", "stack": "SiO₂ on the polar faces of GaN", "series": ["one dangling bond's passivants (at H174, a dangling bond on N, backed by three Ga) in a stack of SiO₂ on the polar faces of GaN, by the passivant", "H on the dangling bonds in a stack of SiO₂ on the polar faces of GaN"], "model": "The clean cell has 266 atoms and is 11.5 × 11.5 Å in the plane. It repeats 12 Å of GaN and 13 Å of amorphous SiO₂, with no vacuum. In the plane the GaN has r²SCAN's lattice constant (a = 3.184 Å). The film is one small, fully bonded network of about 2.3 g/cm³, which stands in for the glass. Interface 1 has 12 Ga–O bonds to the film. Interface 2 has seven N–Si and four N–Ga bonds to the film, with four Ga atoms in the film beside it. Both faces' bonding was chosen by counting electrons, to fill every bond and to offset the crystal's polarisation. The cell has one threefold Ga atom and three threefold O atoms. The cell is one of 48 networks that were annealed by switching bonds under a model of springs, with six H atoms on chosen sorts of site. The learned potential PET-MAD relaxed the lowest, and r²SCAN chose among eight for a low energy, a clean gap, a small field in the channel and a usual density. The cell was aged until 47 anneals and pushes with PET-MAD proposed nothing that r²SCAN put 0.01 eV lower. r²SCAN then relaxed its atoms and its period. A real interface has many local structures, and this is only one.", "method": "Plane-wave PAW DFT in our DFT code, with waves that fade out about a cutoff of 510 eV and end at 561, the one k-point (¼, ¼, ¼) and 0.01 eV of Gaussian smearing. The meta-GGA r²SCAN and the screened hybrid HSE06 each relaxed all the atoms, at a fixed lattice. The learned potential PET-MAD, which knows no charge, relaxed 12 starts of the bare defect and 13 with the passivant, and proposed their forms. Rough neutral single points, and then the relaxed states' orbitals, suggested which charges could be stable with the Fermi level between about -1.1 and 4.8 eV on HSE06's scale below. No charge past ±4 was tried, nor past ±2 in a cell that differs from the clean one only by an O atom or an added H. r²SCAN relaxed the likeliest forms, and any that were built by rule, with the charge +1, 0 or −1 when bare and +2 or 0 with the passivant. In each charge that the passivated one held, it also relaxed any new form among the lowest two that another learned potential found from those forms and 32 or more distortions. HSE06 relaxed the lowest of them, and further starts. Each charge's lowest state was then solved again with a free spin and a search for lower electronic states. A charge counts only if it stays at the defect, and its periodic images are removed by this study's own solution of Komsa and Pasquarello's model for layered dielectrics. The single points are only of the charges that HSE06 holds. So small a cell can't show a shallow level. A layer's band edges are calculated apart, in the same functional on a k-mesh, and lined up by the potential at its inner atoms. They are the bulk material's, and lack a thin layer's confinement, though a monolayer's are those of the lone sheet. A crystal's have r²SCAN's shift from spin–orbit coupling, which nothing else has, and a glass's lie in the tails of its bands. No energy has vibrations or temperature.", "known_errors": "Against 10 measured activation energies of H₂'s reaction with dangling bonds and of the H's loss, with zero-point terms, HSE06 was 0.35 eV off on average (16% of their size). That missed our marks, but beat predicting no change between like cases. The others' mean misses were: HISS 0.36 eV (17%), r²SCAN 0.39 eV (18%). At the Si and Ge of a channel, its barriers counted from H₂ in the gas were on average 0.33 eV too low (21%), and its energies to free an H atom 0.48 eV too high (18%). Some of the measured barriers count from H₂ dissolved in the oxide, which could move that first error by 0.1 eV (6%) either way. Those are all in Si, SiGe, SiC or SiO₂, and no other material's, passivant's or step's energy was checked. r²SCAN's anharmonic X–H stretches were on average 2.6% from 12 measured ones, some of them on free surfaces. That failed our check, as it did no better between like cases than predicting no change. Against 10 measured levels of dangling bonds at Si and SiC under SiO₂, HSE06 was 0.58 eV off on average (28% of the gap). That failed our check, as it did no better between like cases than predicting no change. On Si its +1/0 levels were on average 0.31 eV too low (28%), and its 0/−1 levels 0.13 eV too high (12%). On SiC those of a C adatom over a second-layer C, which may not be the measured centre, were 2.01 eV too high (62%). On the hollow site, which was tried afterwards, its +1/0 level was 0.43 eV too low (13%), and its 0/−1 level 0.92 eV too high (28%). Against 46 measured levels of main-group defects in bulk crystals, placed in the middle of such stacks' channels, HSE06 gave a value for 43, and was 0.13 eV off on average (7% of the gap). That missed our marks, but beat predicting no change between like cases. Against 24 measured levels of transition metals placed likewise, HSE06 was 0.18 eV off on average (13% of the gap). That passed our check. Against 9 measured levels in insulators, which are less surely assigned, HSE06 gave a value for 7, and was 0.54 eV off on average (8% of the insulator's calculated gap), mostly too low. That missed our marks, but beat predicting no change between like cases. Against 36 measured valence offsets at insulators, HSE06 was 0.73 eV off on average (36% of their size), mostly too low. That missed our marks, but beat predicting no change between like cases. HSE06's isotropic hyperfine couplings were a median of 22% from 9 measured ones. That missed our marks, but beat predicting no change between like cases. This stack's HSE06 barrier for holes from GaN into amorphous SiO₂, at its (0001) face, is 1.16 eV (53%) under the median of 4 laboratories' measurements, which span 1.4 eV. This stack's HSE06 barrier for holes from GaN into amorphous SiO₂, at its (000-1) face, is 1.60 eV (60%) under the median of 2 laboratories' measurements, which span 1.1 eV. This stack's HSE06 barrier for electrons from GaN into amorphous SiO₂, at its (0001) face, is 0.31 eV (11%) over one laboratory's measurement. This stack's HSE06 barrier for electrons from GaN into amorphous SiO₂, at its (000-1) face, is 1.10 eV (52%) over one laboratory's measurement. A 4×4 k-mesh moved r²SCAN's formation energies of seven defects by up to 0.03 eV (about 1%) in a stack on Si that is 12 Å wide, and a Si vacancy's by 0.18 eV (about 5%) in one of 11 Å. The search for forms had one round unless the method says two, and it can miss a lower one, above all in a glass. After one round, a harder search put some charge over 0.1 eV lower in r²SCAN in 18 of 70 random defects, by 0.55 eV on average (19% of those formation energies) and up to 1.3. After two, a third round did so in 8 of 50 others, by 0.47 eV on average (23% of those formation energies) and up to 1.0. A state with fewer than two unpaired electrons had our DFT code's light search for lower electronic states, and its standard one lowered none of 180 such states. In 139 defects, VASP's r²SCAN levels on the same structures differed by 0.02 eV on average (0.8% of the first layer's HSE06 gap). In 73 cases drawn at random, a wider search from another seed found a passivated form over 0.1 eV lower in r²SCAN for 21, by up to 3.44 eV (74% of its binding energy). In 69 cases, VASP's r²SCAN binding energy on the same structures differed by 0.03 eV on average (0.5%).", "notes": ["The passivated site is the clean stack's own, which was built round this H.", "In each charge the search preferred forms in which the passivant stays as a cap on that atom. One with other bonds can be lower.", "The lone interstitial: In HSE06's charge +1 it brings the new bonds N8–Ga53 and N68–H267. In HSE06's charge −1 it brings the new bonds Ga48–H267, Ga55–H267 and Ga58–H267.", "With the passivant: Other charges were tried only in r²SCAN, which gave none that HSE06 took up. This cell can't show a shallow level."], "conventions": "Edges, levels and orbitals count from each functional's own valence edge of GaN, where that layer comes nearest to the bare defect, though a lone interstitial inside that layer counts from the edge at its own place. A built-in field makes that edge vary with depth, which moves any energy that changes the charge. A binding energy is what it takes to remove the passivant, and a reaction energy is negative where passivation gives energy off. An energy at an edge or at mid-gap has the Fermi level there in GaN, and each defect in its lowest held charge. Atoms keep their numbers in the clean stack, added ones follow those, and z runs across the layers. Each near atom is at its periodic image nearest the defect, so a bond may cross the cell's edge. An IAO charge is an atom's charge in our DFT code's intrinsic atomic orbitals.", "band_edges_eV": {"HSE06": {"GaN": {"valence": 0.0, "conduction": 3.21}, "amorphous SiO₂": {"valence": -1.06, "conduction": 6.41}}, "HISS": {"GaN": {"valence": 0.0, "conduction": 4.06}, "amorphous SiO₂": {"valence": -1.29, "conduction": 7.25}}, "TASK": {"GaN": {"valence": 0.0, "conduction": 3.11}, "amorphous SiO₂": {"valence": -0.89, "conduction": 7.6}}, "r²SCAN": {"GaN": {"valence": 0.0, "conduction": 2.36}, "amorphous SiO₂": {"valence": -0.76, "conduction": 5.6}}, "G₀W₀ from HSE06, in the bulk crystal, on HSE06's scale, with no like correction to the defect's levels": {"known_error": "G₀W₀'s edges aren't shown to be better than the hybrids'. It has no vertex terms or vibrations, its gap of Si is 1.41 eV, or 26% over the 1.12 measured at room temperature, and a start from r²SCAN made seven crystals' gaps 6 to 15% narrower.", "GaN": {"valence": -0.8, "conduction": 3.11}}}, "binding_energy_eV": {"against a free H atom": {"with both in charge 0": {"HSE06": 4.91, "HISS": 4.95, "r²SCAN": 4.85}, "at the valence edge": {"HSE06": 4.91, "HISS": 4.95, "r²SCAN": 4.85}, "at mid-gap": {"HSE06": 4.91, "HISS": 4.95, "r²SCAN": 4.83}, "at the conduction edge": {"HSE06": 3.38, "HISS": 2.99, "r²SCAN": 3.65}}, "against interstitial H, as found at one place 4.8 Å into the GaN": {"at the valence edge, where HSE06 gives that the charge +1": {"HSE06": 1.96, "r²SCAN": 2.41}, "at mid-gap, where HSE06 gives that the charge +1": {"HSE06": 3.56, "r²SCAN": 3.58}, "at the conduction edge, where HSE06 gives that the charge −1": {"HSE06": 2.88, "r²SCAN": 3.3}}}, "reaction_energy_at_mid-gap_eV": {"exchanging atoms with H₂ molecules": {"HSE06": -2.65, "HISS": -2.69, "r²SCAN": -2.5}}, "effect on the gap of GaN": {"bare, it has a deep level in the gap; with the passivant, it is neutral across the gap": ["HSE06", "HISS", "r²SCAN"]}, "lowest_held_charges_as_the_Fermi_level_rises_through_that_gap": {"bare": {"HSE06": ["0", "−1"], "HISS": ["0", "−1"], "TASK": ["0", "−1"], "r²SCAN": ["0", "−1"]}, "passivated": {"HSE06": ["0"], "HISS": ["0"], "r²SCAN": ["0"]}}, "charge_transition_levels_eV": {"bare": {"0/−1": {"HSE06": 1.68, "HISS": 2.1, "TASK": 1.19, "r²SCAN": 1.17}}, "passivated": "No deep level was found."}, "agreement_of_the_functionals": {"spread_of_the_binding_energy_at_mid-gap": "0.12 eV, or 2% of HSE06's binding energy", "all_give_the_reaction_with_the_elements_one_sign": true, "all_give_one_effect_on_the_gap": true}, "bare_at_mid-gap_in_HSE06": [{"charge": "0", "net_spin_moment_mu_B": 1, "atoms": [{"atom": "N15", "bonds_angstrom": {"Ga29": 1.92, "Ga22": 1.921, "Ga30": 1.924}, "bond_angles_degrees": [113.0, 119.2, 119.4], "iao_charge": -0.57, "iao_charge_in_the_clean_stack": -0.83}], "largest_move_of_a_host_atom_angstrom": {"within 5 Å": 0.19, "beyond": 0.02}, "hirshfeld_spins": {"N15": 0.76}, "hyperfine_couplings_MHz": [{"atom": "N15", "isotope": "N-14", "isotropic": 36.8, "principal_values": [-3.4, -3.4, 117.4]}, {"atom": "Ga29", "isotope": "Ga-69", "isotropic": -114.2, "principal_values": [-116.9, -115.1, -110.5]}, {"atom": "Ga22", "isotope": "Ga-69", "isotropic": -107.8, "principal_values": [-110.4, -108.2, -104.9]}, {"atom": "Ga30", "isotope": "Ga-69", "isotropic": -96.5, "principal_values": [-99.1, -96.9, -93.5]}], "localised_orbitals": [{"eV": 2.28, "spin": "down", "filling": 0.0, "share_on_the_near_atoms": 0.93, "largest_shares": {"N15": 0.69}}], "included_correction_for_periodic_images_eV": 0.0}], "passivated_in_HSE06": [{"charge": "0", "net_spin_moment_mu_B": 0, "atoms": [{"atom": "N15", "bonds_angstrom": {"H174": 1.023, "Ga29": 1.932, "Ga22": 1.935, "Ga30": 1.943}, "bond_angles_degrees": [102.9, 105.6, 108.6, 109.2, 114.7, 114.8], "iao_charge": -0.83, "iao_charge_in_the_clean_stack": -0.83}, {"atom": "H174", "bonds_angstrom": {"N15": 1.023}, "iao_charge": 0.33, "iao_charge_in_the_clean_stack": 0.33}], "distances_across_the_defect_angstrom": {"N15–H174": 1.02}, "largest_move_of_a_host_atom_angstrom": {"within 5 Å": 0.0, "beyond": 0.0}, "included_correction_for_periodic_images_eV": 0.0, "near_atoms_angstrom": {"N15": [0.03, -0.06, 0.51], "H174": [-0.03, 0.06, -0.51], "Ga30": [-1.23, 1.26, 1.17], "Ga22": [1.83, 0.46, 1.0], "Ga29": [-0.43, -1.89, 0.93], "O166": [-1.26, 1.37, -1.65], "O216": [1.99, 0.91, -1.62], "O164": [1.45, -1.64, -1.97], "N14": [-2.96, 0.73, 0.53], "Si208": [-2.72, 0.88, -1.24], "Si179": [2.62, -0.59, -1.71], "N9": [-0.81, 3.03, 0.59], "N6": [3.1, -0.78, 0.12], "N3": [0.92, -3.14, 0.4], "O255": [-2.85, -0.65, -1.66], "N44": [-0.43, -1.85, 2.92], "N37": [1.82, 0.44, 2.96], "N45": [-1.27, 1.22, 3.1], "Ga60": [0.06, -0.09, 3.62]}}], "hydrogen's_vibrations_in_r²SCAN": {"charge": "0", "stretches_with_only_that_bond's_atoms_moving_per_cm": [{"bond": "N15–H174", "length_angstrom": 1.026, "with_H": {"harmonic": 3358, "anharmonic_fundamental": 3197}, "with_D": {"harmonic": 2454, "anharmonic_fundamental": 2367}}], "harmonic_modes_of_its_H_with_all_other_atoms_held_per_cm": [973, 1065, 3253], "their_zero_point_energy_eV": {"H": 0.328, "D": 0.232}}, "charges_tried_and_not_held_with_the_passivant": {"r²SCAN": {"+2": "a hole lay in the stack's own filled states, wholly or in part"}}, "run_times": ["r²SCAN relaxation in our DFT code, 37 runs (265 to 267 atoms): 59 to 561 s each on 16 vCPUs (AMD EPYC, Intel Xeon).", "search of the defect's forms with the learned potential PET-MAD, 4 runs (265 to 267 atoms): 176 to 942 s each on 16 vCPUs (AMD EPYC).", "r²SCAN single point with a search for lower states in our DFT code, 9 runs (265 to 267 atoms): 203 to 1,877 s each on 16 vCPUs (AMD EPYC, Intel Xeon).", "r²SCAN rough single points on the proposed forms in our DFT code, 10 runs (265 to 267 atoms): 106 to 200 s each on 16 vCPUs (AMD EPYC, AMD EPYC 9R45, Intel Xeon).", "HSE06 relaxation in our DFT code, 2 runs (266 atoms): 371 to 409 s each on 16 vCPUs (AMD EPYC, Intel Xeon).", "HSE06 single point with a search for lower states in our DFT code, 6 runs (265 to 267 atoms): 37 to 72 s each on one H200.", "HSE06 relaxation in our DFT code, 7 runs (265 to 267 atoms): 19 to 31 s each on one H200.", "HISS single point with a search for lower states in our DFT code, 3 runs (265 to 266 atoms): 55 to 93 s each on one H200.", "TASK single point with a search for lower states in our DFT code, 3 runs (265 to 266 atoms): 142 to 531 s each on 16 vCPUs (AMD EPYC, Intel Xeon).", "relaxations with a learned potential, and not DFT, 7 runs (266 to 267 atoms): 4 to 15 s each on one shared H100.", "HSE06 single point with a search for lower states in our DFT code (266 atoms): 869 s on 32 vCPUs (Intel Xeon).", "HISS single point with a search for lower states in our DFT code (266 atoms): 831 s on 32 vCPUs (AMD EPYC).", "r²SCAN displacements of hydrogen in our DFT code (266 atoms): 832 s on 16 vCPUs (Intel Xeon).", "HSE06 relaxation in our DFT code (267 atoms): 17 s on one H100.", "HSE06 single point with a search for lower states in our DFT code (267 atoms): 49 s on one H100."]}